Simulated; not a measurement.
{"formula": "La3Al2Si2", "space_group": "C2/m", "property": "Bader charges", "method": {"name": "r²SCAN, with Bader's analysis of the density", "program": "our DFT code", "known_error": "In our tests on over 100 crystals, our DFT code's and VASP's mean charges of an element differed by 0.01 e in the median, and by about 0.3 e at most, in perchlorates, where our DFT code's match a calculation with all the electrons."}, "notes": ["Sites are numbered by element in the order of the structure's list, and are given only where an element's atoms differ by 0.05 e or more.", "A Bader charge is not an oxidation state: in a salt it's usually smaller, and in an alloy it also counts how the atoms share the space.", "Our own script averages the atoms' charges, and gives any maximum of the density on a bond between two like atoms of a non-metal or metalloid to those atoms.", "Electrons between the atoms, as in an electride, count as an atom's unless the density has a maximum there."], "caution": "The crystal's structure or ground state is in some doubt; see the notes after the results.", "structure": {"cell": {"a": 11.334, "b": 4.575, "c": 7.241, "beta": 110.1}, "sites": [["La", "2a", 0, 0, 0], ["La", "4i", 0.1757, 0, 0.5978], ["Al", "4i", 0.2959, 0, 0.0843], ["Si", "4i", 0.4873, 0, 0.6649]], "relaxed_in": "r²SCAN", "starting_structure": "a calculated one from the Alexandria database"}, "values": {"mean_charges_e": {"La": 1.24, "Al": -0.24, "Si": -1.62}, "charges_of_unlike_sites_e": {"La1": 1.36, "La2": 1.19}, "mean_basin_volumes_Å3": {"La": 24.6, "Al": 21.9, "Si": 29.3}}, "ground_state": {"method": "r²SCAN", "program": "our DFT code", "energy_above_hull_meV_per_atom": 62, "magnetic_order": "none"}, "notes_on_the_results": {"notes": ["The remaining notes are on the crystal's structure and ground state.", "The crystal lies 62 meV per atom above another structure of this formula, one built by analogy with a form of Ba₃Al₂Si₂, in space group Immm."]}, "run_times": {"this_property": ["Our DFT code, r²SCAN single point with Bader charges (7 atoms, 525 k-points): 6 s on 16 vCPUs (AMD EPYC)."]}}